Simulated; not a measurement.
{"what": "The passage of one Sn atom through monolayer 1T-HfSe₂ with one Se vacancy in the upper face.", "series": ["Metals through monolayer 1T-HfSe₂ with one Se vacancy in the upper face (the metal changes)", "Sn through openings in monolayer 1T-HfSe₂ (the opening changes)", "Sn through sheets with one chalcogen vacancy in the upper face (the sheet changes)"], "method": "Plane-wave PAW DFT in our DFT code, with a smooth cutoff about 450 eV, Gaussian smearing of 0.01 eV, a dipole correction and a search for lower electronic states at each minimum and top. Structures, and every value that names no other method, are from r²SCAN+rVV10 on Γ alone, at its own lattice constant. The values of HSE06+rVV10, rev-vdW-DF2, RPBE are single points at those structures, and not their own minima or saddles. HSE06's rVV10 has our DFT code's own fitted damping. RPBE has no dispersion. Each value under energies includes the change that r²SCAN+rVV10 gave on a Γ-centred 3×3 k-mesh. The periodic cell is neutral, with one guest, and the sheet free-standing, with no substrate, metal film or field. Energies are static, with no zero-point or thermal terms, and with collinear spin and no spin–orbit coupling.", "search": "The learned potential PET-MAD-S 1.6 proposed the structures: it dropped the atom on up to ten spots of each face (or of one, where they're alike) and put it at 16 random places in the sheet, all within 2.8 Å of the defect's middle, and relaxed 10 ways through, of which 2 had their minima relaxed in DFT. The minima and tops given here were then relaxed in r²SCAN+rVV10, with every atom free and the cell fixed, the tops by a climbing elastic band. The atom was also dropped into the widest channel in r²SCAN+rVV10 itself. The path is the lowest over all those hops, which may be joined through copies by symmetry. Hops that looked far lower than the highest weren't climbed. No path was tried on which the atom stays behind in place of one of the sheet's, so a lower route may exist. The landings and the path were chosen on the coarser k-mesh. In choosing the deepest minimum, one more within 0.15 eV of the lowest was also compared on the finer one.", "lab_check": "The barriers are unchecked, as we found no measured one for a metal's passage through a known opening. Against related measurements, mostly on supported sheets or bulk crystals, r²SCAN+rVV10 missed two of our marks. Taking a top under the free atom's energy plus 0.3 eV as passable, it gave 4 of 5 reported outcomes (3 of them inferred with DFT's help), but not the only one that was blocked, Au at bilayer silica. For K on graphene it gave a binding 46% (0.46 eV) stronger, and a height just over 7% lower, than those on graphite, against marks of 25% and 7%. It met our marks on 6 bond lengths in graphene's holes (1.2% off on average; 4 are EXAFS fits of N-doped carbon powders) and on adatoms' sites and magnetism (5 of 6 right, but not Co's site).", "known_errors": "The search can miss a lower path or minimum. A second one, with other random starts and twice the effort, moved 5 of 58 random cases' barriers by over 0.1 eV: one down by 0.4 eV (53%), and four up by 8 to 14%. Another learned potential led DFT to a barrier over 0.1 eV lower in 2 of 27 (by 4 to 5%), and to such a deeper minimum in 1 of 28 (by 7% of its binding). Cells about twice as large moved 10 barriers by 0.05 eV on average (1.5% of their mean, but 45% of the smallest), and their binding energies by up to 7%, though the cases that depend most on the k-mesh weren't among them. In 4 cases VASP, on the same structures, differed by up to 0.02 eV in the barrier (at most 8%) and up to 0.13 eV in the binding energy (29% of that one).", "definitions": "A minimum counts if the guest has pulled none of the sheet's atoms from its place and lies within 3.6 Å of the defect's axis, or else only where no other was found. A landing is the lowest such one that an atom dropped from that side relaxed into, which can lie within the sheet, or at which the proposed paths stopped at over 2.1 Å from the middle on that side, if the way from there has the same top. A barrier is the path's top over that landing, so it leaves out the energy to get away again afterwards. The binding energy is the free atom's and the empty sheet's, less that of the deepest minimum that counts, which needn't lie on the path. A height is over the sheet's middle plane, as that lies about the atom. The solid metal is β-Sn.", "empty_sheet": {"cell": "Hf16Se31", "unstrained_lattice_constant_A": 3.755, "faces_are_alike": false, "widest_straight_channel_radius_to_the_nuclei_A": 2.09, "cell_moment_muB": {"r²SCAN+rVV10": 0.0, "HSE06+rVV10": 0.0, "rev-vdW-DF2": 0.0, "RPBE": 0.0}, "highest_filled_and_lowest_empty_level_from_the_upper_vacuum_eV": {"r²SCAN+rVV10": [-4.99, -4.84], "HSE06+rVV10": [-5.04, -4.71]}, "about": "This is the lowest form that was found from starts near the plain cut. One whose atoms have hopped to other sites could be lower.", "largest_move_as_the_opening_relaxed_A": 0.43}, "free_atom_moment_muB": {"r²SCAN+rVV10": 2.0, "HSE06+rVV10": 2.0, "rev-vdW-DF2": 2.0, "RPBE": 2.0}, "outcome": "In r²SCAN+rVV10 the cell's moment is 2 μB at the upper landing and 0 at the top, so the barrier assumes that the spin changes freely on the way.", "energies": {"barrier_from_above_eV": {"r²SCAN+rVV10": 3.24, "HSE06+rVV10": 3.14, "rev-vdW-DF2": 2.98, "RPBE": 3.16}, "barrier_from_below_eV": {"r²SCAN+rVV10": 1.95, "HSE06+rVV10": 1.78, "rev-vdW-DF2": 1.89, "RPBE": 2.1}, "binding_energy_eV": {"r²SCAN+rVV10": 2.94, "HSE06+rVV10": 3.08, "rev-vdW-DF2": 2.98, "RPBE": 2.34}, "top_over_the_free_atom_eV": {"r²SCAN+rVV10": 0.3, "HSE06+rVV10": 0.06, "rev-vdW-DF2": 0.0, "RPBE": 0.82}, "deepest_minimum_over_the_solid_metal_eV": {"r²SCAN+rVV10": 0.45}, "top_over_the_solid_metal_eV": {"r²SCAN+rVV10": 3.69}, "deepest_minimum_over_an_adatom_on_the_perfect_sheet_eV": {"r²SCAN+rVV10": -1.01, "HSE06+rVV10": -1.13, "rev-vdW-DF2": -0.74, "RPBE": -0.72}, "top_over_an_adatom_on_the_perfect_sheet_eV": {"r²SCAN+rVV10": 2.24, "HSE06+rVV10": 2.02, "rev-vdW-DF2": 2.24, "RPBE": 2.44}}, "agreement": {"barrier_from_above": "The 4 functionals span 0.26 eV (8% of r²SCAN+rVV10's value), and agree on the sign.", "binding_energy": "The 4 functionals span 0.74 eV (25% of r²SCAN+rVV10's value), and agree on the sign.", "top_over_the_free_atom": "The 4 functionals span 0.82 eV (273% of r²SCAN+rVV10's value), and agree on the sign."}, "rates": {"about": "log₁₀ of the passages a second of an atom at the upper landing, by Arrhenius's law with an assumed, and not calculated, attempt frequency of 10¹³ per second. It leaves out getting away on the far side, and the atom's leaving by easier ways.", "at_100_C": {"r²SCAN+rVV10": -30.8, "HSE06+rVV10": -29.4, "rev-vdW-DF2": -27.2, "RPBE": -29.7, "spread_in_decades": 3.5}, "at_400_C": {"r²SCAN+rVV10": -11.3, "HSE06+rVV10": -10.5, "rev-vdW-DF2": -9.3, "RPBE": -10.7, "spread_in_decades": 1.9}}, "landing_from_above": {"height_A": 2.44, "nearest_neighbours_A": {"Se": [2.86, 2.86], "Hf": [3.27, 3.27]}, "guest_hirshfeld_moment_muB": 0.01, "guest_bader_charge_e": 0.25, "largest_move_of_a_sheet_atom_A": 0.29, "cell_moment_muB": {"r²SCAN+rVV10": 2.0, "HSE06+rVV10": 2.0, "rev-vdW-DF2": 2.0, "RPBE": 2.0}, "about_the_moments": "On the finer k-mesh r²SCAN+rVV10 gives the cell 0.0 μB, so these moments, and the splitting of any levels, come partly from the coarser one.", "highest_filled_and_lowest_empty_level_from_the_upper_vacuum_eV": {"r²SCAN+rVV10": [-4.93, -4.83], "HSE06+rVV10": [-4.97, -4.71]}}, "landing_from_below": {"height_A": -3.14, "nearest_neighbours_A": {"Se": [2.71, 2.71], "Hf": [3.05]}, "guest_hirshfeld_moment_muB": 0.0, "guest_bader_charge_e": 0.69, "largest_move_of_a_sheet_atom_A": 0.12, "cell_moment_muB": {"r²SCAN+rVV10": 2.0, "HSE06+rVV10": 2.0, "rev-vdW-DF2": 2.0, "RPBE": 2.0}, "about_the_moments": "On the finer k-mesh r²SCAN+rVV10 gives the cell 0.22 μB, so these moments, and the splitting of any levels, come partly from the coarser one.", "highest_filled_and_lowest_empty_level_from_the_upper_vacuum_eV": {"r²SCAN+rVV10": [-4.98, -4.88], "HSE06+rVV10": [-5.03, -4.76]}}, "top_of_the_path": {"height_A": -0.87, "nearest_neighbours_A": {"Se": [2.46], "Hf": [2.67, 2.76]}, "guest_hirshfeld_moment_muB": 0.0, "guest_bader_charge_e": 0.12, "sheet_bonds_opened": ["Hf–Se from 2.64 to 4.72 Å"], "largest_move_of_a_sheet_atom_A": 1.56, "cell_moment_muB": {"r²SCAN+rVV10": 0.0, "HSE06+rVV10": 0.0, "rev-vdW-DF2": 0.0, "RPBE": 0.0}, "about_the_moments": "On the finer k-mesh r²SCAN+rVV10 gives the cell 0.22 μB, so these moments, and the splitting of any levels, come partly from the coarser one.", "highest_filled_and_lowest_empty_level_from_the_upper_vacuum_eV": {"r²SCAN+rVV10": [-5.01, -4.86], "HSE06+rVV10": [-5.07, -4.75]}, "energy_of_bending_the_sheet_alone_eV": 3.37}, "path": {"about": "From above to below, in r²SCAN+rVV10, without the finer mesh. Energies count from the landing from above, and the images' include the smearing's entropy.", "steps": [{"minimum_eV": 0.0, "height_A": 2.44, "nearest_neighbours_A": {"Se": [2.86, 2.86], "Hf": [3.27, 3.27]}}, {"hop": "climbed", "top_eV": 3.03, "images_height_A": [2.44, 1.39, 1.05, 0.29, -0.87, -2.32, -2.91, -3.17, -3.14], "images_eV": [0.0, 0.91, 1.17, 2.23, 3.03, 2.57, 1.95, 1.28, 1.12], "images_cell_moment_muB": [2.0, 0.0, 0.0, 0.0, 0.0, 0.0, 2.0, 2.0, 2.0]}, {"minimum_eV": 1.12, "height_A": -3.14, "nearest_neighbours_A": {"Se": [2.71, 2.71], "Hf": [3.05]}}], "crosses_this_far_from_the_axis_A": 0.9}, "structures": {"about": "Cartesian positions in Å, from r²SCAN+rVV10, of the guest and of 24 of the sheet's atoms about its way.", "cell": [[15.019, 0.0, 0.0], [-7.51, 13.007, 0.0], [0.0, 0.0, 17.0]], "empty": ["Hf -2.17 1.26 -0.26", "Se -1.81 -1.05 -1.49", "Se -1.87 3.17 1.50", "Se -3.93 2.27 -1.70", "Hf 1.92 -5.48 0.06", "Hf 0.00 -2.51 -0.26", "Se 1.81 -3.20 1.50", "Se 0.00 -4.53 -1.70", "Hf 2.18 1.26 -0.26", "Se 3.68 0.04 1.50", "Se 1.81 -1.05 -1.49", "Hf 0.00 4.35 0.00", "Se 1.87 3.17 1.50", "Se 0.00 2.10 -1.49", "Hf 3.77 -2.18 0.00", "Se 3.75 -4.35 -1.53", "Hf 5.71 1.07 0.06", "Se 5.64 -1.08 -1.53", "Se 3.93 2.27 -1.70", "Se -3.68 0.04 1.50", "Hf -1.92 -5.48 0.06", "Hf -3.77 -2.18 0.00", "Se -1.81 -3.20 1.50", "Se -3.75 -4.35 -1.53"], "landing_from_above": ["Sn 0.87 -0.51 2.24", "Hf -2.06 1.19 -0.22", "Se -1.89 -1.05 -1.64", "Se -1.83 3.13 1.53", "Se -3.89 2.25 -1.58", "Hf 1.89 -5.46 0.04", "Hf 0.01 -2.28 -0.37", "Se 1.81 -3.11 1.50", "Se 0.01 -4.50 -1.64", "Hf 1.98 1.13 -0.36", "Se 3.59 -0.01 1.50", "Se 1.94 -1.12 -1.74", "Hf 0.00 4.35 -0.02", "Se 1.81 3.07 1.47", "Se -0.04 2.16 -1.64", "Hf 3.80 -2.19 -0.11", "Se 3.75 -4.39 -1.56", "Hf 5.67 1.10 0.04", "Se 5.68 -1.05 -1.56", "Se 3.90 2.24 -1.64", "Se -3.63 0.01 1.53", "Hf -1.89 -5.43 0.09", "Hf -3.77 -2.18 -0.02", "Se -1.75 -3.10 1.46", "Se -3.73 -4.36 -1.52"], "landing_from_below": ["Sn 0.00 -1.97 -3.25", "Hf -2.14 1.33 -0.22", "Se -1.88 -1.00 -1.56", "Se -1.86 3.20 1.53", "Se -3.93 2.27 -1.65", "Hf 1.91 -5.48 0.08", "Hf 0.00 -2.53 -0.26", "Se 1.80 -3.19 1.50", "Se 0.00 -4.65 -1.68", "Hf 2.14 1.33 -0.22", "Se 3.62 0.01 1.48", "Se 1.88 -1.00 -1.56", "Hf 0.00 4.40 -0.03", "Se 1.86 3.20 1.53", "Se 0.00 2.11 -1.51", "Hf 3.81 -2.24 -0.01", "Se 3.73 -4.36 -1.57", "Hf 5.70 1.07 0.08", "Se 5.64 -1.07 -1.55", "Se 3.93 2.27 -1.65", "Se -3.62 0.01 1.48", "Hf -1.91 -5.48 0.08", "Hf -3.81 -2.23 -0.01", "Se -1.80 -3.19 1.50", "Se -3.73 -4.36 -1.57"], "top_of_the_path": ["Sn 0.85 -0.81 -1.20", "Hf -2.15 1.21 -0.23", "Se -2.20 -1.13 -1.50", "Se -1.85 3.14 1.50", "Se -3.94 2.24 -1.58", "Hf 1.88 -5.40 -0.11", "Hf -0.60 -2.82 -0.23", "Se 1.72 -2.96 0.97", "Se -0.19 -4.73 -1.72", "Hf 2.29 1.43 -0.44", "Se 3.66 0.00 1.26", "Se 2.95 -0.68 -2.49", "Hf 0.00 4.31 -0.03", "Se 1.83 3.12 1.51", "Se -0.06 2.16 -1.64", "Hf 3.98 -2.09 -0.41", "Se 3.77 -4.39 -1.70", "Hf 5.74 1.14 0.05", "Se 5.98 -0.96 -1.62", "Se 4.20 2.47 -1.76", "Se -3.61 0.06 1.64", "Hf -2.08 -5.68 0.32", "Hf -3.95 -2.19 0.28", "Se -2.00 -3.37 1.79", "Se -3.77 -4.37 -1.30"]}, "run_times": ["relaxation with r²SCAN+rVV10 in our DFT code (3 atoms): 8 s on 8 vCPUs (AMD EPYC).", "starting structures, relaxed by the learned potential PET-MAD-S 1.6 (47 atoms): 27 s on 4 vCPUs (AMD EPYC).", "r²SCAN+rVV10 relaxations in our DFT code, with searches for lower electronic states, 22 runs (47 to 48 atoms): 92 to 927 s each on 16 vCPUs (AMD EPYC, Intel Xeon).", "a search for resting places and paths, by the learned potential PET-MAD-S 1.6 (48 atoms): 357 s on 8 vCPUs (Intel Xeon).", "r²SCAN+rVV10 climbing elastic band in our DFT code, with a search for lower electronic states at its top, 2 runs (48 atoms): 1,352 to 2,728 s each on 16 vCPUs (AMD EPYC, AMD EPYC 9755).", "single points in our DFT code, with searches for lower electronic states, by r²SCAN+rVV10, rev-vdW-DF2, RPBE, 6 runs (1 to 48 atoms): 136 to 2,051 s each on 16 vCPUs (AMD EPYC, AMD EPYC 9755, Intel Xeon).", "HSE06+rVV10 single point in our DFT code, started from r²SCAN+rVV10's, with searches for lower electronic states, 3 runs (48 atoms): 42 to 59 s each on one H100.", "single points in our DFT code, with searches for lower electronic states, by r²SCAN+rVV10 (47 atoms): 152 s on 16 vCPUs (AMD EPYC).", "HSE06+rVV10 single point in our DFT code, started from r²SCAN+rVV10's, with searches for lower electronic states, 2 runs (1 to 47 atoms): 23 to 49 s each on one H200.", "r²SCAN+rVV10 relaxation of the solid metal in our DFT code (2 atoms): 20 s on 8 vCPUs (AMD EPYC)."]}